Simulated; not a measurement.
{"formula": "LaHg", "space_group": "Pm-3m", "property": "Raman spectrum", "method": {"name": "harmonic modes at Γ, from force constants by displacements in r²SCAN", "program": "The DFT code, with our own scripts for the modes and their symmetries", "known_error": "In our tests on 8 metals, half of 23 measured Raman lines were met within 2.1%, but three were 13 to 15% off."}, "notes": ["Scattering by magnons is left out.", "The k-points can move a metal's low modes far: in our tests a denser mesh raised one by half in one metal, and made a large imaginary one real in another.", "The values leave out spin–orbit coupling."], "caution": "Some of these results are doubtful; see the notes after them.", "structure": {"cell": {"a": 3.896}, "sites": [["La", "1a", 0, 0, 0], ["Hg", "1b", 0.5, 0.5, 0.5]], "relaxed_in": "r²SCAN", "starting_structure": "a measured one from the Crystallography Open Database"}, "values": {"lines_allowed_by_symmetry": 0, "strongest_line_cm-1": null, "strongest_line_percent_of_area": null, "strongest_line_efficiency_1e-9_per_cm_per_sr": 0, "total_efficiency_1e-9_per_cm_per_sr": 0, "lines": [], "optical_modes_by_where_symmetry_allows_them": {"infrared": "T1u"}}, "ground_state": {"method": "r²SCAN", "program": "dft", "energy_above_hull_meV_per_atom": 0, "magnetic_order": "ferromagnetic"}, "notes_on_the_results": {"notes": ["There is no first-order Raman line. Weaker scattering by pairs of phonons isn't calculated.", "The forces are far from proportional to the displacements, so these frequencies are rough.", "A separate calculation of its harmonic spectrum, by frozen waves, found no imaginary mode at its own wavevectors.", "The remaining notes are on the crystal's structure and ground state.", "DFT often gives a metal weak moments that the real one lacks, so this one's may not be real."]}, "run_times": {"this_property": ["r²SCAN finite-difference Γ-point phonons with their ground state (2 atoms, 3,456 k-points, spin-polarised): 29 s on 16 vCPUs (AMD EPYC)."]}}